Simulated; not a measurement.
{"material": "amorphous Hf₀.₇Ta₀.₃O₂.₁₅ on monolayer MoSe₂", "family": "amorphous insulators on monolayer channels", "design": {"channel": "MoSe2", "host": "Hf", "guest": "Ta", "share": 0.3, "nitrogen": 0}, "what": "one periodic stack of amorphous Hf₀.₇Ta₀.₃O₂.₁₅ and monolayer MoSe₂, with two interfaces", "formula": "Hf28Mo12Ta12H8O90Se24", "method": "A stack is periodic, with one perfect trigonal prismatic sheet of 12 formula units between the two faces of a film of the insulator. The film was melted and quenched alone by the learned potential PET-MAD, with every mass set to 25 u, and four hydrogens on each face, which extra anions balance (two H₂O in an oxide). Restraints kept it within 21 Å, the anions apart, and each hydrogen on an anion near its face. That potential, with D3's dispersion, laid the sheet on the film and set the stack's height. Then r²SCAN+rVV10 relaxed its atoms for up to about eight steps at Γ, and r²SCAN at one other k-point lined up the sheet and the film's middle by the potentials at their atoms. The insulator's edges are medians over 6 cells of the glass alone, which PET-MAD quenched and r²SCAN relaxed. They are from PBE0 with 1/ε∞ of exact exchange, in one snapshot of PET-MAD's zero-point and 300 K vibrations. The sheet is cut from the 2H crystal, as r²SCAN+rVV10 relaxes that. Its edges are the free sheet's in HSE06, each moved as spin–orbit coupling moves r²SCAN's. The code is our DFT code, but for the crystal, the spin–orbit shifts and the glass's ε∞, which are VASP's.", "check_against_measurements": {"summary": "This method failed its check, against 20 barriers for holes by photoemission on MoS₂ and WS₂ of one or more layers. A change of insulator was 1.31 eV off (root mean square), where 0.5 was allowed and predicting no change gives 1.28. The values were 1.0 eV off, and the worst, one each of TiO₂ and ZnO, 2.5 eV. Three changes of channel on silica were 0.95 eV off, against 0.57. Six conduction edges by internal photoemission were from 0.4 eV too low to 1.4 eV too high. These figures are from before hydrogen was tethered to the anions in the melt. The channel's gap, which the barrier for electrons subtracts, is unchecked, as are the density, the permittivity and the bonds.", "properties": {}}, "caveats": ["The barriers rest on the dipoles of the film's faces, which the potential and the assumed amount of hydrogen set, and the standard errors leave that out. The potential feels no long-range field, and nothing keeps a film unpolarised. So a stack's barriers are for the film's middle, between faces whose own can differ by 2 eV. An insulator that is grown on a sheet may meet it quite differently, and its screening of the sheet's gap isn't included.", "A stack has a gap if r²SCAN gives it over 0.3 eV at its one k-point. The others are averaged in, and the mean is unsound if they are the majority.", "By our own rule, a cell is partly crystallised if its cations' strongest Bragg peak is over half a perfect crystal's. Glassy ones have 0.15 to 0.4 of it, and some lie between.", "The hybrid's gaps of these glasses can miss those of real films by about 2 eV either way. Silica's is 9.9 eV against a measured 8.9 (Afanas'ev and Stesmans, 2000).", "The quick quench leaves defects in some films, such as molecules of water, or silicon with under four anions."], "this_stack": {"electron_barrier_ev": 1.66, "hole_barrier_ev": 2.302, "r2scan_gap_at_one_k_point_ev": 2.003}, "mean_of_all_stacks": {"electron_barrier_ev": 1.272, "hole_barrier_ev": 2.693, "percent_with_a_gap": 100.0}, "partly_crystallised": false, "strongest_bragg_peak_of_the_cations": 0.314, "closest_pair_across_without_hydrogen": {"atoms": "Se–O", "angstrom": 3.03}, "hydrogens_on_no_anion": 0, "oxygens_with_two_or_more_hydrogens": 2, "quench_ps": 14.1, "structure_from_learned_potential": {"lattice_angstrom": [[11.46, 0.0, 0.0], [-5.73, 9.924, 0.0], [0.0, 0.0, 25.01]], "sites_fractional": [["Mo", 0.152, 0.6489, 0.0623], ["Se", 0.8183, 0.3163, 0.9964], ["Se", 0.8189, 0.3149, 0.1286], ["Mo", 0.3181, 0.981, 0.0624], ["Se", 0.9847, 0.6478, 0.9963], ["Se", 0.9862, 0.6498, 0.1289], ["Mo", 0.1513, 0.1479, 0.0619], ["Se", 0.8182, 0.8153, 0.9955], ["Se", 0.8177, 0.8182, 0.1267], ["Mo", 0.317, 0.4806, 0.0611], ["Se", 0.9861, 0.1498, 0.9951], ["Se", 0.9847, 0.1487, 0.128], ["Mo", 0.4842, 0.8149, 0.0615], ["Se", 0.1509, 0.4825, 0.9955], ["Se", 0.1521, 0.4816, 0.1279], ["Mo", 0.4843, 0.314, 0.0629], ["Se", 0.1518, 0.9812, 0.9959], ["Se", 0.1507, 0.9813, 0.128], ["Mo", 0.6512, 0.6488, 0.062], ["Se", 0.3186, 0.3138, 0.9957], ["Se", 0.3169, 0.3149, 0.1283], ["Mo", 0.8187, 0.9838, 0.0611], ["Se", 0.4853, 0.6485, 0.9952], ["Se", 0.482, 0.6459, 0.1264], ["Mo", 0.6515, 0.1492, 0.0623], ["Se", 0.3177, 0.8152, 0.9957], ["Se", 0.319, 0.8146, 0.1285], ["Mo", 0.8195, 0.4825, 0.0632], ["Se", 0.4846, 0.1478, 0.9966], ["Se", 0.484, 0.1473, 0.1287], ["Mo", 0.985, 0.815, 0.062], ["Se", 0.653, 0.482, 0.9971], ["Se", 0.6508, 0.4821, 0.1287], ["Mo", 0.9854, 0.3157, 0.0619], ["Se", 0.651, 0.983, 0.9953], ["Se", 0.6517, 0.9824, 0.1272], ["O", 0.5836, 0.2217, 0.4167], ["O", 0.3155, 0.7394, 0.6602], ["Ta", 0.2182, 0.8222, 0.6697], ["Hf", 0.5851, 0.5275, 0.4992], ["O", 0.2504, 0.2625, 0.4581], ["Hf", 0.7255, 0.8063, 0.2831], ["Ta", 0.3563, 0.0587, 0.7729], ["Ta", 0.8323, 0.6626, 0.4095], ["O", 0.929, 0.6255, 0.7995], ["O", 0.3061, 0.4988, 0.3577], ["O", 0.8216, 0.2752, 0.3459], ["Hf", 0.146, 0.7957, 0.3771], ["Hf", 0.5165, 0.8317, 0.5714], ["O", 0.0408, 0.69, 0.643], ["Hf", 0.2794, 0.4543, 0.4423], ["O", 0.9726, 0.6111, 0.3949], ["Hf", 0.7421, 0.9055, 0.7862], ["O", 0.4859, 0.4602, 0.4165], ["O", 0.2322, 0.5916, 0.8055], ["Ta", 0.6532, 0.1215, 0.3795], ["O", 0.7094, 0.1412, 0.7067], ["O", 0.474, 0.6783, 0.4275], ["O", 0.7218, 0.5743, 0.5594], ["O", 0.6409, 0.568, 0.787], ["O", 0.0339, 0.9201, 0.5181], ["Ta", 0.2313, 0.6012, 0.3203], ["O", 0.4246, 0.9892, 0.5184], ["Ta", 0.6249, 0.4, 0.6136], ["O", 0.5636, 0.004, 0.6133], ["Hf", 0.894, 0.976, 0.5556], ["O", 0.0648, 0.1533, 0.5257], ["O", 0.483, 0.4073, 0.5807], ["O", 0.9068, 0.9028, 0.808], ["O", 0.5587, 0.9511, 0.413], ["O", 0.3713, 0.2275, 0.7724], ["O", 0.7594, 0.5118, 0.4594], ["O", 0.7742, 0.9816, 0.2494], ["O", 0.5333, 0.0885, 0.3227], ["Hf", 0.0758, 0.0553, 0.4546], ["O", 0.6705, 0.5004, 0.6792], ["O", 0.9231, 0.4109, 0.5096], ["O", 0.7501, 0.7393, 0.3651], ["Hf", 0.7128, 0.3251, 0.4851], ["O", 0.353, 0.9878, 0.7058], ["O", 0.8373, 0.4785, 0.6095], ["O", 0.5468, 0.7605, 0.7985], ["Hf", 0.2778, 0.3033, 0.55], ["O", 0.798, 0.0566, 0.3715], ["O", 0.5709, 0.5808, 0.2865], ["Ta", 0.9733, 0.4601, 0.6486], ["O", 0.5187, 0.0956, 0.8014], ["O", 0.3756, 0.5477, 0.7154], ["O", 0.927, 0.3512, 0.7989], ["O", 0.9514, 0.0669, 0.6309], ["Hf", 0.4558, 0.0968, 0.5872], ["O", 0.0509, 0.2946, 0.4198], ["O", 0.7074, 0.888, 0.5962], ["O", 0.7234, 0.7108, 0.4625], ["O", 0.0606, 0.4199, 0.3249], ["O", 0.8655, 0.9935, 0.4682], ["Hf", 0.9197, 0.6742, 0.5794], ["Hf", 0.2189, 0.9236, 0.5166], ["Ta", 0.0946, 0.0447, 0.3047], ["O", 0.3267, 0.7243, 0.5306], ["O", 0.7553, 0.0676, 0.8129], ["O", 0.5925, 0.7985, 0.3408], ["Ta", 0.3904, 0.5944, 0.787], ["Hf", 0.1304, 0.5677, 0.5184], ["O", 0.8434, 0.4737, 0.2561], ["O", 0.5376, 0.3044, 0.2509], ["O", 0.8896, 0.4777, 0.7154], ["O", 0.1209, 0.5019, 0.7015], ["Hf", 0.4076, 0.2406, 0.4267], ["Hf", 0.9435, 0.2429, 0.4972], ["O", 0.5213, 0.3301, 0.8878], ["O", 0.2298, 0.8241, 0.4498], ["O", 0.9402, 0.895, 0.286], ["O", 0.64, 0.2676, 0.5606], ["O", 0.7781, 0.9435, 0.7088], ["O", 0.5614, 0.7767, 0.2303], ["O", 0.9942, 0.8348, 0.4138], ["O", 0.5287, 0.3322, 0.4895], ["O", 0.2531, 0.0514, 0.4491], ["O", 0.7778, 0.6807, 0.2337], ["O", 0.2, 0.9644, 0.3345], ["O", 0.3947, 0.4901, 0.5094], ["Ta", 0.9684, 0.2197, 0.353], ["O", 0.3194, 0.6354, 0.2592], ["Hf", 0.4062, 0.1492, 0.2904], ["O", 0.3076, 0.1402, 0.5549], ["O", 0.5145, 0.2374, 0.6472], ["O", 0.8598, 0.7365, 0.723], ["O", 0.6747, 0.3644, 0.7812], ["Hf", 0.5105, 0.5976, 0.3585], ["Hf", 0.688, 0.8643, 0.4249], ["O", 0.2455, 0.3749, 0.6193], ["Hf", 0.7203, 0.2034, 0.7771], ["Hf", 0.3917, 0.7924, 0.4529], ["O", 0.4443, 0.6483, 0.6079], ["O", 0.2596, 0.9205, 0.6027], ["Hf", 0.7664, 0.0768, 0.6398], ["Hf", 0.9273, 0.9145, 0.6776], ["O", 0.0956, 0.9509, 0.7136], ["Ta", 0.2899, 0.5439, 0.6465], ["O", 0.1471, 0.3954, 0.5134], ["O", 0.5841, 0.8526, 0.4974], ["O", 0.7728, 0.201, 0.4524], ["O", 0.3832, 0.2427, 0.3485], ["Hf", 0.0541, 0.5518, 0.7698], ["Ta", 0.767, 0.5487, 0.7445], ["Hf", 0.6799, 0.4883, 0.2684], ["O", 0.208, 0.9502, 0.816], ["O", 0.2324, 0.1113, 0.2525], ["O", 0.3093, 0.7591, 0.3659], ["Hf", 0.916, 0.4832, 0.3266], ["O", 0.1412, 0.747, 0.742], ["O", 0.0666, 0.7069, 0.53], ["O", 0.1315, 0.529, 0.6006], ["O", 0.902, 0.2821, 0.6404], ["O", 0.386, 0.4555, 0.8257], ["O", 0.9053, 0.8279, 0.6072], ["O", 0.8313, 0.1247, 0.5566], ["O", 0.0566, 0.0954, 0.3759], ["O", 0.0968, 0.6597, 0.309], ["O", 0.7523, 0.5183, 0.3456], ["Hf", 0.5154, 0.3795, 0.8149], ["O", 0.0323, 0.179, 0.2897], ["Hf", 0.0254, 0.8308, 0.7804], ["O", 0.2131, 0.5876, 0.4454], ["O", 0.0752, 0.2264, 0.82], ["H", 0.4631, 0.7179, 0.241], ["H", 0.8716, 0.7205, 0.2246], ["H", 0.8637, 0.0586, 0.2504], ["H", 0.5791, 0.8671, 0.2233], ["H", 0.0377, 0.1301, 0.8217], ["H", 0.1716, 0.2659, 0.8177], ["H", 0.9752, 0.3041, 0.8103], ["H", 0.4691, 0.3294, 0.9181]]}, "structure_after_r2scan": {"lattice_angstrom": [[11.46, 0.0, 0.0], [-5.73, 9.924, 0.0], [0.0, 0.0, 25.01]], "sites_fractional": [["Mo", 0.1509, 0.6366, 0.0605], ["Se", 0.8174, 0.3042, 0.9939], ["Se", 0.8176, 0.3026, 0.1271], ["Mo", 0.3171, 0.9693, 0.0602], ["Se", 0.9838, 0.6358, 0.9941], ["Se", 0.9848, 0.6376, 0.1272], ["Mo", 0.1508, 0.1363, 0.0601], ["Se", 0.817, 0.8034, 0.9934], ["Se", 0.818, 0.8071, 0.1257], ["Mo", 0.3169, 0.469, 0.0597], ["Se", 0.985, 0.1377, 0.9932], ["Se", 0.9843, 0.1368, 0.1266], ["Mo", 0.4838, 0.8028, 0.0599], ["Se", 0.1504, 0.4702, 0.9936], ["Se", 0.1509, 0.4694, 0.1267], ["Mo", 0.4841, 0.3033, 0.0608], ["Se", 0.1506, 0.9694, 0.9936], ["Se", 0.1502, 0.9693, 0.1265], ["Mo", 0.6511, 0.6374, 0.0606], ["Se", 0.3177, 0.3026, 0.9937], ["Se", 0.3168, 0.3029, 0.127], ["Mo", 0.8178, 0.9716, 0.0594], ["Se", 0.4844, 0.6362, 0.9935], ["Se", 0.4824, 0.6347, 0.1259], ["Mo", 0.6508, 0.1372, 0.0601], ["Se", 0.3169, 0.8027, 0.9937], ["Se", 0.3179, 0.8031, 0.127], ["Mo", 0.8179, 0.47, 0.0612], ["Se", 0.4836, 0.1364, 0.994], ["Se", 0.4835, 0.1358, 0.1269], ["Mo", 0.9838, 0.8033, 0.0599], ["Se", 0.6525, 0.4713, 0.9949], ["Se", 0.6505, 0.4701, 0.1275], ["Mo", 0.984, 0.3034, 0.0601], ["Se", 0.6501, 0.9704, 0.9933], ["Se", 0.6511, 0.9706, 0.1261], ["O", 0.5725, 0.2051, 0.4206], ["O", 0.3229, 0.7619, 0.6585], ["Ta", 0.215, 0.8316, 0.6692], ["Hf", 0.5797, 0.5204, 0.4983], ["O", 0.2353, 0.2446, 0.4535], ["Hf", 0.7359, 0.7987, 0.2851], ["Ta", 0.3363, 0.08, 0.761], ["Ta", 0.8348, 0.6494, 0.4071], ["O", 0.9378, 0.646, 0.801], ["O", 0.3104, 0.4867, 0.3561], ["O", 0.8175, 0.2575, 0.345], ["Hf", 0.1457, 0.7727, 0.373], ["Hf", 0.5123, 0.8618, 0.5698], ["O", 0.0429, 0.7045, 0.6407], ["Hf", 0.2664, 0.4375, 0.4402], ["O", 0.9694, 0.5948, 0.391], ["Hf", 0.7445, 0.93, 0.7911], ["O", 0.4794, 0.4367, 0.4178], ["O", 0.2371, 0.6114, 0.803], ["Ta", 0.6492, 0.1141, 0.3815], ["O", 0.7186, 0.1628, 0.7097], ["O", 0.4483, 0.643, 0.4303], ["O", 0.7365, 0.6111, 0.5528], ["O", 0.6401, 0.5878, 0.7827], ["O", 0.0044, 0.8913, 0.5265], ["Ta", 0.2294, 0.5761, 0.3148], ["O", 0.4411, 0.0008, 0.5357], ["Ta", 0.6397, 0.4237, 0.6132], ["O", 0.5689, 0.0219, 0.6223], ["Hf", 0.8948, 0.9814, 0.5639], ["O", 0.0684, 0.144, 0.5285], ["O", 0.5047, 0.4395, 0.5796], ["O", 0.9098, 0.9252, 0.8124], ["O", 0.5489, 0.9372, 0.4105], ["O", 0.3654, 0.2533, 0.7654], ["O", 0.7505, 0.5, 0.4602], ["O", 0.7785, 0.9867, 0.264], ["O", 0.5335, 0.0811, 0.3235], ["Hf", 0.0689, 0.0297, 0.459], ["O", 0.6966, 0.5416, 0.676], ["O", 0.9168, 0.4019, 0.507], ["O", 0.7879, 0.7191, 0.3504], ["Hf", 0.7023, 0.3138, 0.4888], ["O", 0.3531, 0.0216, 0.6896], ["O", 0.8468, 0.5031, 0.6026], ["O", 0.5518, 0.7826, 0.8008], ["Hf", 0.2687, 0.3066, 0.5549], ["O", 0.7937, 0.0485, 0.3794], ["O", 0.5679, 0.5712, 0.2911], ["Ta", 0.9736, 0.4823, 0.6464], ["O", 0.5021, 0.116, 0.787], ["O", 0.3855, 0.5776, 0.7133], ["O", 0.9259, 0.3732, 0.7973], ["O", 0.9552, 0.0873, 0.6357], ["Hf", 0.4439, 0.111, 0.6058], ["O", 0.0458, 0.2877, 0.4173], ["O", 0.7021, 0.9055, 0.5948], ["O", 0.6998, 0.6947, 0.4464], ["O", 0.0557, 0.3988, 0.3213], ["O", 0.8643, 0.9921, 0.4751], ["Hf", 0.9284, 0.7118, 0.5746], ["Hf", 0.2408, 0.8966, 0.5182], ["Ta", 0.0959, 0.0326, 0.3057], ["O", 0.3112, 0.7456, 0.525], ["O", 0.7478, 0.0887, 0.8166], ["O", 0.6226, 0.7888, 0.3539], ["Ta", 0.3975, 0.617, 0.7859], ["Hf", 0.1138, 0.5544, 0.5169], ["O", 0.8391, 0.4653, 0.2539], ["O", 0.5322, 0.2964, 0.2528], ["O", 0.8978, 0.5054, 0.7136], ["O", 0.1271, 0.5284, 0.6992], ["Hf", 0.3994, 0.2278, 0.4311], ["Hf", 0.939, 0.2323, 0.496], ["O", 0.5195, 0.3331, 0.8794], ["O", 0.25, 0.8359, 0.4406], ["O", 0.9482, 0.8932, 0.277], ["O", 0.6389, 0.2776, 0.5668], ["O", 0.7842, 0.9636, 0.7139], ["O", 0.5709, 0.7681, 0.2343], ["O", 0.9959, 0.8173, 0.4212], ["O", 0.5209, 0.3219, 0.4935], ["O", 0.2529, 0.0439, 0.468], ["O", 0.7702, 0.6684, 0.2334], ["O", 0.1898, 0.9418, 0.3368], ["O", 0.3828, 0.4719, 0.5074], ["Ta", 0.9629, 0.2015, 0.3526], ["O", 0.3211, 0.6155, 0.2545], ["Hf", 0.4057, 0.1391, 0.2912], ["O", 0.3231, 0.174, 0.5745], ["O", 0.5353, 0.2758, 0.6558], ["O", 0.8808, 0.7678, 0.7277], ["O", 0.6802, 0.3898, 0.7783], ["Hf", 0.5192, 0.5851, 0.3653], ["Hf", 0.6915, 0.8733, 0.4309], ["O", 0.2523, 0.3919, 0.6223], ["Hf", 0.7112, 0.2209, 0.7782], ["Hf", 0.384, 0.7695, 0.446], ["O", 0.4336, 0.6684, 0.6002], ["O", 0.2435, 0.9244, 0.6011], ["Hf", 0.7674, 0.0948, 0.6425], ["Hf", 0.9442, 0.949, 0.6867], ["O", 0.1165, 0.9912, 0.7242], ["Ta", 0.2931, 0.5634, 0.6452], ["O", 0.1379, 0.3853, 0.5145], ["O", 0.5718, 0.8457, 0.4959], ["O", 0.7615, 0.1873, 0.4555], ["O", 0.3668, 0.2126, 0.3523], ["Hf", 0.0585, 0.5707, 0.7689], ["Ta", 0.7757, 0.5758, 0.7438], ["Hf", 0.6755, 0.4778, 0.271], ["O", 0.2177, 0.9796, 0.8166], ["O", 0.2329, 0.0947, 0.2537], ["O", 0.3068, 0.7336, 0.3618], ["Hf", 0.9114, 0.4641, 0.323], ["O", 0.1516, 0.7764, 0.7429], ["O", 0.0628, 0.7005, 0.5262], ["O", 0.1337, 0.5404, 0.599], ["O", 0.8964, 0.3026, 0.6409], ["O", 0.3879, 0.4741, 0.8232], ["O", 0.9073, 0.8468, 0.62], ["O", 0.8397, 0.1396, 0.56], ["O", 0.0398, 0.0667, 0.3795], ["O", 0.0961, 0.6384, 0.3054], ["O", 0.739, 0.4765, 0.3469], ["Hf", 0.5134, 0.3955, 0.8099], ["O", 0.0452, 0.1724, 0.2921], ["Hf", 0.0313, 0.8532, 0.7883], ["O", 0.1983, 0.5735, 0.4451], ["O", 0.0778, 0.2478, 0.8127], ["H", 0.471, 0.7018, 0.24], ["H", 0.8618, 0.7023, 0.2217], ["H", 0.8614, 0.0471, 0.246], ["H", 0.5864, 0.8556, 0.2232], ["H", 0.0467, 0.1561, 0.8238], ["H", 0.1742, 0.2972, 0.8186], ["H", 0.9716, 0.3248, 0.8097], ["H", 0.4827, 0.296, 0.9139]]}, "definitions": "The barrier for holes is the channel's valence edge less the insulator's, and that for electrons is the insulator's conduction edge less the channel's. By our own rule, the glass's valence edge passes over one filled level for every 20 anions, which in oxides usually puts it 0.2 to 0.7 eV under the highest, and with nitrogen can put it further. Its conduction edge passes over up to as many empty levels that are spread over fewer than ten atoms.", "run_times": ["r²SCAN and HSE06 on the channel in our DFT code, 2 runs (3 to 12 atoms): 10 to 58 s each on 16 vCPUs (AMD EPYC).", "melt, quench and vibrations of the glass with PET-MAD, 6 runs (104 atoms): 1,465 to 3,469 s each on 4 vCPUs (AMD EPYC, Intel Xeon).", "r²SCAN relaxation of the glass in our DFT code, 6 runs (104 atoms): 164 to 480 s each on 16 vCPUs (AMD EPYC).", "levels of the glass in our DFT code, once with HSE06 and twice with dielectric-dependent PBE0, 6 runs (104 atoms): 425 to 805 s each on 16 vCPUs (AMD EPYC, Intel Xeon).", "melt and quench of the film with PET-MAD, 16 runs (138 atoms): 1,386 to 2,705 s each on 4 vCPUs (AMD EPYC, Intel Xeon).", "relaxation of the sheet on the film with PET-MAD and D3, 16 runs (174 atoms): 531 to 1,903 s each on 4 vCPUs (AMD EPYC).", "r²SCAN+rVV10 relaxation of the stack in our DFT code, 16 runs (174 atoms): 108 to 209 s each on 16 vCPUs (AMD EPYC, Intel Xeon)."]}